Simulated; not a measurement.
{"formula": "InSnO2F", "space_group": "P4mm", "property": "band gap under pressure", "method": {"name": "r²SCAN+rVV10, from cells of slightly less and more volume with the shape and atoms relaxed, at 0 K", "program": "dft", "known_error": "In our tests of r²SCAN on nine mostly stiff crystals without moments, the gap's dE/d ln V was on average 1.0 eV from the measured one and its dE/dP 7 meV per GPa, though a soft crystal's error per GPa can be many times that."}, "notes": ["Its molecules, chains or layers are only weakly bound to one another, so the modulus, and any slope per GPa, is rough.", "The slopes leave out spin–orbit coupling, which can change them.", "The remaining notes are on the crystal's structure and ground state.", "The gap of an oxide of Zn, Cd, In or tetravalent Sn in r²SCAN+rVV10 is often half the real one."], "values": {"gap_slope_with_pressure_meV_per_GPa": 23.0, "gap_slope_with_log_volume_eV": -1.4, "least_direct_gap_slope_with_log_volume_eV": 1.11, "hydrostatic_bulk_modulus_GPa": 61.0}, "structure": {"cell": {"a": 3.966, "c": 4.829}, "sites": [["In", "1a", 0, 0, 0], ["Sn", "1b", 0.5, 0.5, 0.3931], ["O", "2c", 0.5, 0, 0.1491], ["F", "1a", 0, 0, 0.5771]], "relaxed_in": "r²SCAN+rVV10", "starting_structure": "a calculated one from the Open Quantum Materials Database"}, "ground_state": {"method": "r²SCAN+rVV10", "program": "dft", "energy_above_hull_meV_per_atom": 100, "band_gap_eV": 1.97, "band_gap_with_spin_orbit_eV": 1.96, "magnetic_order": "none"}, "notes_on_the_results": {"notes": ["With 2% less and more volume (steps of 0.02 in ln V), and the shape and atoms relaxed, the pressure changes by +1.33 and −1.11 GPa, which is a bulk modulus of 61.0 GPa. Each 1% of volume changes a by 0.11% and c by 0.79%.", "The r²SCAN+rVV10 gap changes by +31 meV when squeezed and by −25 meV when stretched, so dE/d ln V is −1.40 eV and dE/dP is 23.0 meV per GPa.", "The least direct gap changes by −25 meV when squeezed and by +20 meV when stretched, so its dE/d ln V is 1.11 eV and its dE/dP is −18.2 meV per GPa."]}, "run_times": {"this_property": ["r²SCAN+rVV10 relaxation in a fixed cell, 5 runs (5 atoms, 490 k-points): from 12 s (1 step) to 19 s (4 steps) on 4 vCPUs (AMD EPYC), summing to 78 s.", "r²SCAN+rVV10 single point with band energies, 3 runs (5 atoms, 108 k-points): from 8 s (bands at 41 k-points) to 9 s (bands at 55 k-points) on 4 vCPUs (AMD EPYC), summing to 25 s.", "Together these used 6.9 vCPU-minutes."]}}